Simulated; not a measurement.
{"formula": "BiScSe", "space_group": "P4/nmm", "property": "optical response and colour of a metal", "method": {"name": "r²SCAN+rVV10", "program": "dft", "known_error": "In our tests on 21 metals, its reflectance near 633 nm missed the measured one by 4 percentage points in the median, but by 19 to 28 in copper, TiN and AuAl₂, and in an earlier test by 38 in VN."}, "notes": ["The spectrum is that of independent particles, without local fields or spin–orbit coupling. The free electrons' damping isn't calculated, but taken as 0.1 eV. The transitions between bands are smeared by 0.1 eV, and their lifetimes, which would smooth peaks and dips, are left out.", "A reflectance is a flat surface's at normal incidence, and the colour is that of its mirror reflection in daylight. They and ε are means over polarisations. The film is free-standing and has that mean ε, and the sunlight is AM1.5G. The sphere is far smaller than the wavelength, and a value for a range is a mean over photon energy. The dip is the lowest clear local minimum from 390 to 750 nm, and its place is only rough.", "The lowest plasmon is taken as the first energy at which ε₁ rises through zero with an ε₂ under 2, or under 5 if that zero is sharp. The strongest peak of energy loss can lie far higher. Over 8 eV ε₁ often grazes zero, so the plasmon can be many eV wide, and another zero could have counted. Its energy hasn't been tested against measurement."], "values": {"unscreened_plasma_energy_of_free_electrons_eV": 5.06, "least_unscreened_plasma_energy_over_polarisations_eV": 1.47, "polarisation_of_plasmon_and_onset": "across c", "lowest_plasmon_eV": 17.05, "interband_onset_eV": null, "reflectance_percent": {"450 nm": 35, "550 nm": 44, "633 nm": 50, "650 nm": 53}, "permittivity_at_633_nm": {"ε1": -2.4, "ε2": 10}, "dip_in_reflectance": {"wavelength_nm": 390, "reflectance_percent": 30}, "interband_ε2": {"0.5 eV": 10, "0.75 eV": 18, "1 eV": 10, "1.25 eV": 13, "1.5 eV": 19, "2 eV": 9.8, "3 eV": 6.8, "5 eV": 7.4}, "plasmonic_quality_−ε1/ε2_at_633_nm": 0.23, "colour_CIELAB": {"L*": 72, "a*": 3, "b*": 11, "C*": 11}, "sunlight_absorbed_by_an_opaque_piece_percent": 46, "daylight_through_a_10_nm_film_percent": 44, "width_of_hyperbolic_range_eV": 0.8, "absorption_of_a_small_sphere_in_water_um2_per_um3": {"400 to 700 nm": 24, "700 to 1350 nm": 6.2}, "mean_interband_ε2_from_800_to_2500_nm": 14}, "structure": {"origin_choice": 2, "cell": {"a": 3.868, "c": 10.109}, "sites": [["Bi", "2c", 0.25, 0.25, 0.07], ["Sc", "2c", 0.25, 0.25, 0.3774], ["Se", "2c", 0.25, 0.25, 0.6441]], "relaxed_in": "r²SCAN+rVV10", "starting_structure": "a calculated one from the Alexandria database"}, "ground_state": {"method": "r²SCAN+rVV10", "program": "dft", "energy_above_hull_meV_per_atom": 111, "magnetic_order": "none"}, "notes_on_the_results": {"notes": ["The free electrons' plasma energy is 5.06 eV (6.1 across c and 1.5 along c). The plasmon is given for light polarised across c, where the crystal conducts best. That polarisation's ε₁ first rises through zero at 2.62 eV, but with an ε₂ of 7.4 that is too damped to count as a plasmon. The lowest zero that is sharp, or has little loss, is the plasmon at 17.05 eV.", "Up to 8 eV, the mean ε₂ of the transitions between bands has local peaks of 18 at 0.8 eV, 19 at 1.5 eV, 10 at 3.6 eV and 11 at 5.4 eV. For light polarised across c, the ε₂ of the transitions between bands is already over 1 at 0.3 eV, the lowest energy that is looked at, so no onset is given. A clear window, in which it stays under 1 just above the plasmon, is looked for only where the plasmon lies under 5 eV.", "At 633 nm, by axis, ε is −4.4 + 9.0i across c and 1.4 + 13i along c. Depending on the polarisation, it reflects 53% across c and 45% along c, a contrast of 8 points.", "Between 0.5 and 5 eV, a small sphere of it in water absorbs with its most prominent peak at 4.96 eV, where its cross-section for each volume is 56 μm² per μm³ and ε is −2.0 + 8.6i for the polarisation that absorbs most. The sphere's plasmon needs ε₁ near −3.5 and a small ε₂.", "From 0.39 eV to 1.19 eV the crystal is hyperbolic: ε₁ is negative for one polarisation and positive for another, and in both larger in size than ε₂. The loss matters least at 0.56 eV, where ε is −92 + 35i across c and 18 + 8.0i along c. Its lower end is set by the positive ε₁, and just beyond it ε is 9.7 + 9.7i along c. Its upper end is set by the negative ε₁, and just beyond it ε is −13 + 13i across c."]}, "run_times": {"this_property": ["r²SCAN+rVV10 single point with independent-particle optics (6 atoms, 384 k-points, 53 empty bands): 9.0 min on 4 vCPUs (AMD EPYC)."]}}